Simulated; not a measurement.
{"material": "amorphous Zr₀.₆Ge₀.₄O₂ on 3C-SiC", "family": "amorphous insulators on silicon, germanium and other cubic channels", "design": {"channel": "3C-SiC", "host": "Zr", "guest": "Ge", "share": 0.4, "nitrogen": 0}, "what": "one cell of amorphous Zr₀.₆Ge₀.₄O₂", "formula": "Zr21Ge14O70", "method": "Quenched from the melt with the learned potential PET-MAD, which also gave the vibrations, and relaxed with its cell in r²SCAN (our DFT code). The gap with vibrations is from one snapshot, so its difference from the gap at rest is noisy. A gap is at Γ. It passes over one filled level for every 20 anions, and up to as many empty ones that are spread over fewer than ten atoms. The optical permittivity is from r²SCAN in VASP.", "check_against_measurements": {"summary": "This method failed its check, against internal photoemission from one group on 12 channels and photoemission from seven groups on silicon. Between channels, a change in the insulator's conduction edge over the channel's valence edge was 0.68 eV off (root mean square), where 0.5 was allowed and predicting no change gives 0.70. A change of insulator was 0.69 eV off for electrons, against 0.64, and 0.87 for holes, against 0.92. Without silica, both were about twice as far off as predicting no change. Against internal photoemission, the conduction edges of insulators other than silica lay 0.5 eV too low on silicon, on average, and 0.5 eV too high on germanium. Barriers for holes were 0.7 eV too high on average, and Al₂O₃'s and HfO₂'s on silicon 0.9 to 2.3 eV too high. Nine of the alloy channels weren't compared, SiGe among them. The channel's gap, which the barrier for electrons subtracts, is unchecked, as are the density, the permittivity and the bonds.", "properties": {}}, "caveats": ["By our own rule, a cell is partly crystallised if its cations' strongest Bragg peak is over half a perfect crystal's. Glassy ones have 0.15 to 0.4 of it, and some lie between.", "The hybrid's gaps of these glasses can miss those of real films by about 2 eV either way. Silica's is 9.9 eV against a measured 8.9 (Afanas'ev and Stesmans, 2000)."], "quench_ps": 14.4, "partly_crystallised": false, "density_g_cm3": 4.502, "optical_permittivity_zz": 3.637, "gap_ev": {"r2scan": 4.161, "hse06": 5.286, "dielectric_dependent_pbe0": 6.298, "dielectric_dependent_pbe0_with_vibrations": 5.726}, "cations": {"Ge": {"anions_around": 4.214, "median_bond_angstrom": 1.764}, "Zr": {"anions_around": 6.19, "median_bond_angstrom": 2.128}}, "largest_force_left_ev_angstrom": 0.045, "structure_from_learned_potential": {"lattice_angstrom": [[11.443, 0.0, 0.0], [0.0, 11.443, 0.0], [0.0, 0.0, 11.443]], "sites_fractional": [["O", 0.4055, 0.4348, 0.031], ["O", 0.631, 0.5899, 0.7175], ["O", 0.0596, 0.227, 0.3016], ["O", 0.269, 0.6744, 0.9212], ["O", 0.9386, 0.8172, 0.2899], ["O", 0.131, 0.4956, 0.8148], ["Ge", 0.2693, 0.8186, 0.8756], ["Zr", 0.6112, 0.8081, 0.5269], ["Zr", 0.2981, 0.505, 0.8906], ["Ge", 0.5127, 0.0436, 0.3766], ["Ge", 0.9832, 0.552, 0.4262], ["Ge", 0.5641, 0.9079, 0.83], ["Zr", 0.734, 0.5471, 0.8537], ["O", 0.4045, 0.5305, 0.7649], ["O", 0.6169, 0.6142, 0.9887], ["O", 0.8465, 0.1914, 0.3679], ["Zr", 0.8856, 0.0912, 0.0488], ["O", 0.0393, 0.0515, 0.6498], ["O", 0.8435, 0.6707, 0.8727], ["Zr", 0.2066, 0.0136, 0.1148], ["O", 0.524, 0.2543, 0.6412], ["O", 0.6699, 0.3655, 0.9497], ["Zr", 0.5227, 0.325, 0.4773], ["Ge", 0.8026, 0.3574, 0.0376], ["O", 0.5604, 0.8756, 0.001], ["O", 0.4449, 0.2491, 0.8653], ["O", 0.412, 0.8508, 0.8184], ["O", 0.0483, 0.2857, 0.7733], ["O", 0.9429, 0.4405, 0.3198], ["O", 0.7659, 0.7911, 0.5945], ["Zr", 0.1822, 0.8038, 0.3822], ["Zr", 0.7736, 0.3394, 0.3099], ["O", 0.8987, 0.2455, 0.9385], ["Zr", 0.0389, 0.3854, 0.9203], ["O", 0.364, 0.0715, 0.0276], ["O", 0.4763, 0.7321, 0.1599], ["O", 0.4583, 0.7251, 0.6047], ["O", 0.5197, 0.0021, 0.2309], ["Ge", 0.4738, 0.6666, 0.2966], ["O", 0.985, 0.8284, 0.7488], ["O", 0.1967, 0.4082, 0.2968], ["O", 0.8998, 0.0038, 0.4598], ["O", 0.7089, 0.8657, 0.8356], ["Zr", 0.9235, 0.1593, 0.7633], ["O", 0.2226, 0.5213, 0.5648], ["O", 0.2, 0.9058, 0.9747], ["O", 0.5837, 0.6948, 0.3931], ["Ge", 0.3962, 0.2161, 0.7208], ["O", 0.4837, 0.9277, 0.4687], ["O", 0.8864, 0.8937, 0.0493], ["Ge", 0.4933, 0.5835, 0.6535], ["O", 0.8662, 0.6408, 0.4373], ["O", 0.3521, 0.0769, 0.6789], ["Zr", 0.144, 0.3883, 0.6478], ["O", 0.7241, 0.4405, 0.158], ["O", 0.5105, 0.2419, 0.1074], ["O", 0.0442, 0.3946, 0.0983], ["O", 0.7502, 0.1682, 0.7478], ["O", 0.5978, 0.333, 0.3099], ["O", 0.8003, 0.0128, 0.215], ["Ge", 0.777, 0.0458, 0.3713], ["O", 0.0518, 0.8315, 0.5216], ["O", 0.2637, 0.1887, 0.1833], ["O", 0.7218, 0.8947, 0.3947], ["O", 0.6952, 0.1199, 0.0075], ["O", 0.7204, 0.7606, 0.1639], ["Zr", 0.0126, 0.1487, 0.4657], ["Zr", 0.288, 0.5146, 0.4109], ["Zr", 0.379, 0.9106, 0.6331], ["Zr", 0.8696, 0.8408, 0.8746], ["O", 0.9147, 0.0274, 0.8787], ["O", 0.2076, 0.8962, 0.2402], ["Ge", 0.0786, 0.9022, 0.6593], ["Zr", 0.6338, 0.2063, 0.8603], ["O", 0.8366, 0.255, 0.1502], ["Ge", 0.8345, 0.8581, 0.19], ["O", 0.5393, 0.0533, 0.8692], ["Ge", 0.0602, 0.3652, 0.2415], ["O", 0.8102, 0.4243, 0.7365], ["O", 0.0519, 0.0829, 0.0905], ["O", 0.3302, 0.6864, 0.356], ["Ge", 0.8432, 0.3831, 0.5967], ["O", 0.4576, 0.515, 0.2664], ["O", 0.9098, 0.2428, 0.5925], ["Zr", 0.5465, 0.4149, 0.1437], ["O", 0.289, 0.3211, 0.7077], ["O", 0.1632, 0.0736, 0.4165], ["O", 0.877, 0.4697, 0.9643], ["O", 0.9768, 0.4663, 0.5583], ["O", 0.2689, 0.8718, 0.5047], ["O", 0.215, 0.3418, 0.9537], ["Zr", 0.5362, 0.0516, 0.0673], ["O", 0.1387, 0.278, 0.5115], ["O", 0.1141, 0.6194, 0.3835], ["O", 0.7354, 0.3852, 0.4872], ["Zr", 0.2468, 0.2175, 0.3634], ["Zr", 0.8773, 0.8152, 0.467], ["Ge", 0.6002, 0.7411, 0.0701], ["O", 0.6442, 0.1151, 0.4155], ["O", 0.216, 0.8606, 0.7277], ["O", 0.4836, 0.4941, 0.5284], ["O", 0.4196, 0.1587, 0.4069], ["O", 0.5584, 0.918, 0.673], ["O", 0.3565, 0.3508, 0.432], ["Zr", 0.3449, 0.2558, 0.032]]}, "structure_after_r2scan": {"lattice_angstrom": [[11.574, 0.121, 0.048], [0.121, 11.399, -0.119], [0.048, -0.119, 11.333]], "sites_fractional": [["O", 0.4046, 0.4335, 0.0295], ["O", 0.6317, 0.5926, 0.7143], ["O", 0.0578, 0.2257, 0.3024], ["O", 0.2705, 0.6714, 0.9162], ["O", 0.936, 0.8161, 0.289], ["O", 0.1309, 0.4967, 0.8174], ["Ge", 0.271, 0.8154, 0.8721], ["Zr", 0.6152, 0.8064, 0.5269], ["Zr", 0.3013, 0.4989, 0.8854], ["Ge", 0.5149, 0.0404, 0.3773], ["Ge", 0.9862, 0.5537, 0.4287], ["Ge", 0.5629, 0.9043, 0.8312], ["Zr", 0.7344, 0.5513, 0.8522], ["O", 0.4107, 0.5288, 0.7626], ["O", 0.6187, 0.6133, 0.9896], ["O", 0.8435, 0.193, 0.3688], ["Zr", 0.8841, 0.0913, 0.0501], ["O", 0.0407, 0.0527, 0.6515], ["O", 0.8447, 0.6712, 0.8644], ["Zr", 0.2049, 0.0141, 0.1138], ["O", 0.5194, 0.255, 0.636], ["O", 0.6678, 0.3624, 0.9569], ["Zr", 0.5162, 0.3207, 0.471], ["Ge", 0.804, 0.3596, 0.0382], ["O", 0.5559, 0.8722, 0.0009], ["O", 0.4454, 0.2511, 0.8647], ["O", 0.4115, 0.8501, 0.8172], ["O", 0.046, 0.2883, 0.7733], ["O", 0.9442, 0.4416, 0.3227], ["O", 0.7678, 0.7941, 0.597], ["Zr", 0.1853, 0.8062, 0.3799], ["Zr", 0.7736, 0.3446, 0.3111], ["O", 0.8981, 0.2474, 0.9393], ["Zr", 0.0383, 0.3902, 0.9215], ["O", 0.3643, 0.0708, 0.0287], ["O", 0.4785, 0.7323, 0.1656], ["O", 0.4591, 0.725, 0.6019], ["O", 0.5271, 0.9972, 0.2307], ["Ge", 0.4743, 0.6618, 0.2999], ["O", 0.9885, 0.8273, 0.7451], ["O", 0.1938, 0.4055, 0.2984], ["O", 0.8968, 0.0077, 0.465], ["O", 0.7086, 0.8682, 0.8384], ["Zr", 0.9217, 0.1622, 0.7636], ["O", 0.2205, 0.5203, 0.5675], ["O", 0.2004, 0.9063, 0.9712], ["O", 0.5862, 0.6899, 0.3928], ["Ge", 0.3956, 0.2195, 0.7196], ["O", 0.4861, 0.9259, 0.469], ["O", 0.8862, 0.892, 0.0473], ["Ge", 0.4957, 0.5838, 0.6502], ["O", 0.8697, 0.644, 0.4416], ["O", 0.3525, 0.08, 0.6774], ["Zr", 0.1417, 0.3897, 0.6495], ["O", 0.7243, 0.4441, 0.1611], ["O", 0.508, 0.2395, 0.106], ["O", 0.0388, 0.3938, 0.1], ["O", 0.7495, 0.1698, 0.7487], ["O", 0.6008, 0.3298, 0.3073], ["O", 0.8001, 0.0132, 0.2172], ["Ge", 0.7755, 0.0492, 0.3751], ["O", 0.0545, 0.835, 0.5182], ["O", 0.2589, 0.1892, 0.1829], ["O", 0.7237, 0.8961, 0.398], ["O", 0.6947, 0.1167, 0.0091], ["O", 0.7209, 0.7626, 0.1625], ["Zr", 0.0112, 0.1475, 0.4635], ["Zr", 0.2846, 0.5142, 0.4117], ["Zr", 0.3802, 0.9103, 0.6321], ["Zr", 0.8692, 0.842, 0.8698], ["O", 0.9116, 0.028, 0.8762], ["O", 0.2105, 0.8943, 0.2357], ["Ge", 0.0816, 0.9031, 0.659], ["Zr", 0.6319, 0.2033, 0.8632], ["O", 0.8372, 0.2563, 0.1504], ["Ge", 0.8338, 0.8577, 0.1887], ["O", 0.5386, 0.0521, 0.8702], ["Ge", 0.0598, 0.3634, 0.2426], ["O", 0.8116, 0.4233, 0.7392], ["O", 0.0482, 0.0789, 0.0914], ["O", 0.3305, 0.6832, 0.3574], ["Ge", 0.8462, 0.3872, 0.5963], ["O", 0.4588, 0.5111, 0.2637], ["O", 0.9102, 0.2448, 0.5927], ["Zr", 0.5494, 0.4114, 0.138], ["O", 0.2875, 0.3268, 0.7153], ["O", 0.1617, 0.0699, 0.4128], ["O", 0.8734, 0.4731, 0.9656], ["O", 0.9789, 0.4684, 0.5615], ["O", 0.2721, 0.8749, 0.5014], ["O", 0.2135, 0.3416, 0.9558], ["Zr", 0.5358, 0.0514, 0.0679], ["O", 0.1376, 0.2745, 0.5138], ["O", 0.1153, 0.6196, 0.3856], ["O", 0.7421, 0.3956, 0.4865], ["Zr", 0.244, 0.2144, 0.3653], ["Zr", 0.8794, 0.8188, 0.4695], ["Ge", 0.5997, 0.7417, 0.0734], ["O", 0.6406, 0.1156, 0.4211], ["O", 0.2183, 0.8608, 0.725], ["O", 0.4836, 0.4929, 0.5232], ["O", 0.4182, 0.1562, 0.4015], ["O", 0.5584, 0.9149, 0.6736], ["O", 0.3514, 0.3492, 0.4336], ["Zr", 0.3424, 0.2555, 0.0333]]}, "run_times": ["r²SCAN and HSE06 on the channel's crystal in our DFT code (8 atoms): 9 s on 16 vCPUs (AMD EPYC).", "melt, quench and vibrations of the glass with PET-MAD, 6 runs (105 atoms): 1,960 to 2,184 s each on 4 vCPUs (AMD EPYC).", "r²SCAN relaxation of the glass in our DFT code, 6 runs (105 atoms): 187 to 581 s each on 16 vCPUs (AMD EPYC, Intel Xeon).", "levels of the glass in our DFT code, once with HSE06 and twice with dielectric-dependent PBE0, 6 runs (105 atoms): 316 to 490 s each on 16 vCPUs (AMD EPYC).", "melt and quench of the insulator on the channel with PET-MAD, 10 runs (234 atoms): 622 to 1,656 s each on 16 vCPUs (AMD EPYC, Intel Xeon).", "r²SCAN relaxation of the stack in our DFT code, 10 runs (234 atoms): 103 to 192 s each on 16 vCPUs (AMD EPYC)."]}